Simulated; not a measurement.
{"fragment": "Si2H6", "formula": "Si2H6", "covered_by": "N(CH3)2*, 5 in the cell, or 3.7 a nm²", "face": "C54-TiSi₂(111)", "about": "Part of a network of reactions for the thermal atomic layer deposition of TiSi2 on itself. The slab was cut from the crystal at rev-vdW-DF2's lattice (a = 4.805, b = 8.267, c = 8.541 Å), and is 6.9 Å thick, with its lowest 42% of atoms held and Si outermost. In rev-vdW-DF2 it had the lowest surface energy of 26 endings of 9 low-index faces that aren't polar, each in its smallest cell, at chemical potentials midway between those of the film's equilibria with its two neighbouring solids. In rev-vdW-DF2's tests of this slab with Cl, CO and an adatom, a finer k-mesh than the energies' moved an energy of adsorption by up to 0.01 eV (1.1%), a wider cell (where the site was the same) by 0.006 eV (0.5%), and more held layers by 0.04 eV (3.5%), where the percentages are of those energies' mean size. The film is taken to be this form of the crystal, though it may grow in another, or be amorphous.", "method": "Plane-wave PAW DFT in our DFT code. rev-vdW-DF2 made the structures and vibrations, from starts that learned potentials proposed, and r²SCAN+rVV10, optB88-vdW and RPBE are single points on those structures. optB88-vdW is close kin to rev-vdW-DF2, so their agreement shows little. RPBE has no dispersion, so it binds large fragments too weakly, to the slab and to each other. A star marks what is adsorbed. Energies are electronic, with no zero-point energy unless they say so. PET-MAD ran with D3 dispersion. The slab is Ti24Si48, with its lowest 30 atoms held, in a cell of 1.36 nm² by 27.5 Å, with a dipole correction. Its k-mesh is 2×2 shifted for structures and 3×3 for energies, which are extrapolated from a Gaussian smearing of 0.2 eV. Each energy had a search for lower electronic states. rev-vdW-DF2's also tested for a magnet, and the other methods have spin only where it found one. In a bond or a structure the slab's atoms are marked (s) and the layer's (l), and z is from the slab's highest atom under the layer alone. Atoms count as bonded within 1.22 times the sum of their covalent radii plus 0.1 Å, and hollows of different stacking aren't told apart. Wavenumbers are with the slab held still, so by the reduced mass the stretch of a bond to one of its atoms is too low, by up to about half where that atom is much the lighter. The layer is held still too, so the stretch of a heavy atom's bond to one of its light atoms can be several times too low. The layer's copies are spectators, and whatever the equation names is added to them. Every structure has that same count, which stay whole on the slab but are arranged anew, and its energy is taken against the layer alone, as its own search arranged it, which needn't be the lowest way. What is added can squeeze the spectators into the rest of a small cell, which can cost more than on a wide face at this coverage. Only a metal atom that is added, bare or in a complex, may bond to spectators, and not if one of its ligands is their like. Any other bond to one counts as another species, and so as another step. Whether such a layer would form, or last at a process's temperature, isn't tested here.", "the_layer_alone_in_rev-vdW-DF2": {"copies_by_their_bonds": {"N to 1 Si and 1 Ti": 3, "N to 1 Si": 2}}, "known_errors": ["Against 9 binding energies of H, O and small molecules on Ru, Rh and Ir, derived from measurements, the mean absolute error was 0.33 eV (29% of the mean size) in rev-vdW-DF2, 0.49 (43%) in r²SCAN+rVV10, 0.33 (29%) in optB88-vdW and 0.29 (25%) in RPBE. In rev-vdW-DF2, all of them were too strong. RPBE's error is mostly that of NH₃ and two alkanes, which it binds too weakly or not at all. In rev-vdW-DF2, 7 differences between them of over 0.2 eV (0.61 on average) were 25% off, and 100% had the right sign. So rev-vdW-DF2 missed our pass mark (0.2 eV and 25%, with differences under 50% off and 85% right in sign). Trends between faces are barely tested. No measured case had a halogen, a precursor or a large ligand, or was on Mo or a compound.", "That check is of clean faces. Among spectators only two values were checked, water's binding among O on Ru and CO's barrier to burning among O on Rh (with 0.44 of a layer, against the measured 0.5), and the mean absolute error was 0.18 eV (20% of the mean size) in rev-vdW-DF2, 0.33 (37%) in r²SCAN+rVV10, 0.18 (21%) in optB88-vdW and 0.27 (30%) in RPBE. These are too few for a pass.", "A lower arrangement may exist. A fragment that is no step's reactant has seldom had such a start.", "Of 161 random states and tops on covered faces, a search twice as long from another seed found one lower by over 0.1 eV for 29 (18%), by 1.12 eV at most, and only a higher one for 25. It found one for 1 of the 2 that had none.", "In 14 random cases with no spin in the narrower cells, VASP's r²SCAN+rVV10 gave the saddles' heights over their two ends within 0.008 eV of this program's on average (1.0% of their mean size), and 0.04 eV at worst."], "search": "The learned potential PET-MAD relaxed 56 starts, and then 96 changes to the lowest. The starts brought the free molecule down onto the layer or into a hole in it, or took its poses from the clean face, so a lower form may lie behind a barrier. Some were set aside, as it broke up (12 starts); one of the slab's atoms left its site (1 start). Another learned potential relaxed the lowest again. DFT relaxed 5 of the proposed structures.", "reaction": "Si2H6(g) → Si2H6*", "its_energy_eV": {"covered": {"rev-vdW-DF2": -0.33, "r²SCAN+rVV10": -0.31, "optB88-vdW": -0.45, "RPBE": 0.19, "range": "0.64 eV, 200% of their mean size (0.14 eV without RPBE)", "signs": "differ, but only by RPBE's"}, "clean": {"rev-vdW-DF2": -0.58, "r²SCAN+rVV10": -0.6, "optB88-vdW": -0.52, "RPBE": 0.21}}, "rise_from_the_clean_face_eV": {"rev-vdW-DF2": 0.25, "r²SCAN+rVV10": 0.29, "optB88-vdW": 0.07, "RPBE": -0.02, "range": "0.31 eV, 197% of their mean size (0.22 eV without RPBE)", "signs": "too near zero to tell"}, "in_rev-vdW-DF2": {"bonded": "it lies clear of the slab", "bonded_on_the_clean_face": "Si to 1 Si and 1 Ti; H to 1 Si and 1 Ti", "bonds_to_the_slab_Å": "none, and the nearest contact is 3.07 Å", "own_bonds_Å": {"Si1–H2": 1.5, "Si1–H3": 1.49, "Si1–H4": 1.49, "Si1–Si5": 2.35, "Si5–H6": 1.49, "Si5–H7": 1.5, "Si5–H8": 1.5}, "bader_charge_e": -0.01, "bader_charges_e": {"Si1": 1.92, "H2": -0.65, "H3": -0.65, "H4": -0.65, "Si5": 1.95, "H6": -0.65, "H7": -0.65, "H8": -0.64}, "work_function_eV": {"the_layer_alone": 3.29, "with_it": 3.36}, "wavenumbers_cm-1": "34 40 50 63 72 121 196 366 373 418 609 613 808 885 911 913 925 927 2126 2143 2145 2150 2156 2159", "to_the_nearest_spectators_Å": ["H2–H(l) 2.53", "Si5–H(l) 3.17", "Si5–H(l) 3.38"], "structure_Å": "Si1 0.00 0.00 5.05; H2 -0.22 1.37 4.50; H3 0.07 0.10 6.54; H4 -1.17 -0.85 4.69; Si5 1.99 -0.91 4.21; H6 3.16 -0.17 4.77; H7 2.11 -2.35 4.62; H8 2.02 -0.83 2.72; H(l) -0.14 3.16 2.71; H(l) -0.30 -2.40 2.59; H(l) 4.08 -2.96 2.52"}, "notes": ["Si2H6* is bound differently on the clean face (Si to 1 Si and 1 Ti; H to 1 Si and 1 Ti), so the two faces' values are of unlike states."], "doubts": ["Some of these results are doubtful; see the notes after them."], "notes_on_the_results": {"doubts": ["In rev-vdW-DF2 1 of 5 starts of Si2H6* didn't stay as they were. The lowest of those became SiH3SiH2* + H*, 0.63 eV above the given state, which may be short-lived.", "On PET-MAD 12 of 56 starts of Si2H6* broke up, so it may split where it reaches the slab, as most of those starts put it in a ready hole in the layer. Its state is only the lowest that stayed whole.", "In rev-vdW-DF2 2 of 5 starts of Si2H6* on the clean face didn't stay as they were. The lowest of those became SiH3SiH2* + H*, 0.02 eV below the given state, which may be short-lived."]}, "run_times": ["a search for a fragment's layers with the learned potential PET-MAD (180 atoms): 5,243 s on 16 vCPUs (AMD EPYC).", "anneals by molecular dynamics, and relaxations with a learned potential, and not DFT (117 atoms): 127 s on one shared H100.", "relaxations with a learned potential, and not DFT, 2 runs (117 to 125 atoms): 2 s each on one shared H100.", "rev-vdW-DF2 relaxation of a slab in our DFT code, 9 runs (117 to 125 atoms): 136 to 764 s each on 16 vCPUs (AMD EPYC, Intel Xeon).", "rev-vdW-DF2 single point on a slab in our DFT code, with a search for lower electronic states, 7 runs (117 to 125 atoms): 24 to 831 s each on 16 vCPUs (AMD EPYC, Intel Xeon).", "a search for a fragment's poses with the learned potential PET-MAD (80 atoms): 400 s on 16 vCPUs (AMD EPYC).", "a search for a fragment's poses among spectators with the learned potential PET-MAD (125 atoms): 1,726 s on 16 vCPUs (AMD EPYC).", "r²SCAN+rVV10 single point on a slab in our DFT code, with a search for lower electronic states, 4 runs (117 to 125 atoms): 165 to 455 s each on 16 vCPUs (AMD EPYC, Intel Xeon).", "optB88-vdW single point on a slab in our DFT code, with a search for lower electronic states, 4 runs (117 to 125 atoms): 61 to 160 s each on 16 vCPUs (AMD EPYC, Intel Xeon).", "RPBE single point on a slab in our DFT code, with a search for lower electronic states, 4 runs (117 to 125 atoms): 56 to 223 s each on 16 vCPUs (AMD EPYC, Intel Xeon).", "rev-vdW-DF2 force constants of an adsorbate by finite differences in our DFT code, 2 runs (125 atoms): 1,021 to 1,024 s each on 16 vCPUs (Intel Xeon).", "rev-vdW-DF2 relaxation with a molecule's height held in our DFT code, with the learned potential PET-MAD choosing the steps, 2 runs (125 atoms): 226 to 268 s each on 16 vCPUs (AMD EPYC, Intel Xeon)."]}